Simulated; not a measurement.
{"formula": "EuRuO4", "space_group": "Pbcn", "property": "Mössbauer parameters", "of": {"nucleus": "151Eu"}, "method": {"name": "r²SCAN", "program": "dft", "known_error": "In our tests its isomer shifts missed 26 measured ones by 1.3 mm/s on average, of a range of 14."}, "notes": ["The parameters are for atoms at rest. Velocities are for the γ ray of 21.54 keV. The coupling is eQVzz, for the ground level's tabulated quadrupole moment Q of +903 mb (Stone, IAEA, INDC(NDS)-0833, 2021).", "The isomer shift is against EuF₃, from the density at the nucleus by a straight line that is fitted to the measured shifts of 26 sites. It spreads the shifts of Eu(II) about half as widely again as they are measured. For Eu(III) it has held only in oxides and a fluoride. Beside Cl and Br, r²SCAN left that ion partly divalent, and its shift 4 mm/s too low. We haven't compared this nucleus's calculated couplings with measured ones.", "Spin–orbit coupling is left out, which can move the gradients at and beside Eu. In our tests it moved some heavy elements' by next to nothing, and Bi's in Bi₂Se₃ by over half.", "The gradients are those of the magnetic state, whose order, uneven filling of the orbitals or slight distortion can give a site a gradient or an asymmetry that the structure's symmetry forbids.", "The remaining notes are on the crystal's structure and ground state.", "r²SCAN puts Eu's filled 4f levels too high, which narrows the gap of a compound of divalent Eu or closes it, and its volume can be 5% too small. It also binds trivalent Eu too weakly, by about 0.6 eV for each Eu atom beyond its usual error, in our test against measurement.", "Beside the open 4f shell of trivalent Ce, Eu or Yb, the gap in r²SCAN usually opens at the 4f levels, and was 4 to 8 times too narrow in our tests on five oxides.", "r²SCAN can choose the wrong magnetic order, or give one to a crystal that really has none."], "caution": "The crystal's structure or ground state is in some doubt; see the notes after the results.", "structure": {"cell": {"a": 5.184, "b": 12.388, "c": 5.055}, "sites": [["Eu", "4c", 0, 0.1645, 0.25], ["Ru", "4c", 0, 0.4293, 0.25], ["O", "8d", 0.2046, 0.4548, 0.564], ["O", "8d", 0.218, 0.3216, 0.1132]], "relaxed_in": "r²SCAN", "starting_structure": "a guess, made by putting other elements into another crystal's structure, and relaxing or resizing it with learned potentials"}, "values": {"sites": {"Eu": {"isomer_shift_mm_per_s": -0.1, "quadrupole_coupling_mm_per_s": null}}}, "ground_state": {"method": "r²SCAN", "program": "dft", "energy_above_hull_meV_per_atom": 0, "magnetic_order": "antiferromagnetic"}, "notes_on_the_results": {"notes": ["At Eu the calculation gives a quadrupole coupling eQVzz of +8.99 mm/s, from Vzz = +7.15 along c and η = 0.28, with Vzz in 10²¹ V/m².", "No quadrupole coupling is given as a value, since the f shell isn't half full, and this calculation can't be relied on for which of its orbitals are filled.", "No hyperfine field is given, since in our tests at Eu and Gd its contact part was 3 to 8 times the whole measured field.", "The remaining notes are on the crystal's structure and ground state.", "Its Eu has a moment of about 6 μB, which marks it as trivalent, or nearly so. The real trivalent ion has no moment in its ground state, since its orbital moment, which is left out here, cancels its spin. r²SCAN also puts its one empty majority-spin 4f level at or just above the Fermi level, which closes any real gap or makes it far too narrow.", "The ground state leaves out spin–orbit coupling, which is strong on Ru, and can change or remove the moments, and with them the order and any gap."]}, "run_times": {"this_property": ["r²SCAN single point with electric field gradients (24 atoms, 150 k-points, spin-polarised): 2.3 min on 16 vCPUs (Intel Xeon)."]}}